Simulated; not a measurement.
{"formula": "NbClF8", "space_group": "Pcca", "property": "orbital make-up of the electronic states", "method": {"name": "r²SCAN+rVV10, with Löwdin's projections of the states", "program": "our DFT code", "known_error": "In our tests on 61 crystals, our DFT code and VASP agreed within 0.05 eV on a centre and 1 point on a share nine times in ten, but another choice of orbitals often changes a share by 10 to 60% of itself, and typically moves a centre by 0.1 eV, or by 0.3 for an early metal's d and 0.7 for a metal's p."}, "notes": ["Our DFT code projects the states on free atoms' orbitals, made orthogonal by Löwdin's method, and our own script averages over energy, so counts and shares are approximate.", "A shell's centre is the mean energy of the middle 80% of its filled states, over all its element's atoms, and its marks are the means around their 10% and 90% points. Its count includes its share of the bonds, so a formally empty shell has one too.", "What a shell has below the lowest energy that is counted, as in the 2s bands of N, O and F, is left out, so its count can be short.", "Energies are from the valence-band top, and states are counted down to −12 eV. A shell may have gaps between its marks, so its centre is a mean and needn't be a level. Weight in a distant band can pull a mark far out, and the centre too.", "The shares of the highest filled and the lowest empty state are means over any states that are degenerate with them. Those within 0.3 eV can differ, since a flatter band nearby can outweigh that state.", "The rest of the states lies in shells that aren't named, such as most elements' outer s, or in no orbital, as between the atoms. Most metals' empty p shells aren't projected on, so their neighbours' counts and shares take in part of that weight.", "The remaining notes are on the crystal's structure and ground state.", "In a crystal of molecules, the gap in r²SCAN+rVV10 was typically 35 to 45% narrower than by G₀W₀ in our tests."], "structure": {"cell": {"a": 9.671, "b": 5.774, "c": 10.319}, "sites": [["Nb", "4c", 0, 0.398, 0.25], ["Cl", "4d", 0.25, 0, 0.0337], ["F", "8f", 0.1007, 0.3702, 0.4054], ["F", "8f", 0.1168, 0.1441, 0.1805], ["F", "8f", 0.1206, 0.3806, 0.685], ["F", "8f", 0.1478, 0.1121, 0.9285]], "relaxed_in": "r²SCAN+rVV10", "starting_structure": "a measured one from the Crystallography Open Database"}, "values": {"filled_shells": {"Nb 4d": {"electrons_per_atom": 2.2, "centre_eV": -3.61, "lower_mark_eV": -4.4, "upper_mark_eV": -3.0}, "Cl 3p": {"electrons_per_atom": 3.4, "centre_eV": -4.46, "lower_mark_eV": -7.8, "upper_mark_eV": -0.1}, "F 2p": {"electrons_per_atom": 5.4, "centre_eV": -2.51, "lower_mark_eV": -5.2, "upper_mark_eV": -1.1}}, "shares_within_0.3_eV_of_the_valence_band_top_percent": {"Cl 3p": 54, "F 2p": 45, "the rest": 1}, "shares_within_0.3_eV_of_the_conduction_band_bottom_percent": {"Cl 3p": 54, "F 2p": 33, "Nb 4d": 6, "the rest": 7}, "shares_of_the_highest_filled_state_percent": {"Cl 3p": 50, "F 2p": 49, "the rest": 1}, "shares_of_the_lowest_empty_state_percent": {"Cl 3p": 53, "F 2p": 31, "Nb 4d": 9, "the rest": 7}}, "ground_state": {"method": "r²SCAN+rVV10", "program": "our DFT code", "energy_above_hull_meV_per_atom": 0, "magnetic_order": "none"}, "notes_on_the_results": {"notes": ["The remaining notes are on the crystal's structure and ground state.", "Its volume ends 5% smaller than in the measured structure from which it began. The calculation leaves out thermal and zero-point expansion."]}, "run_times": {"this_property": ["Our DFT code, r²SCAN+rVV10 single point with density of states (40 atoms, 45 k-points, 360-point k-mesh for the density of states): 2.4 min on 16 vCPUs (Intel Xeon)."]}}